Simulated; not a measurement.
{"formula": "Cs3(NH3)4F3", "space_group": "I-43d", "property": "electric field gradients and quadrupole couplings", "method": {"name": "r²SCAN", "program": "dft", "known_error": "In our tests on 74 crystals, 83 quadrupole couplings of various elements lay typically 10% from the measured ones, and within 25% four times in five, though small ones can be far off."}, "notes": ["The gradients are for atoms at rest. Vzz is the tensor's principal value of largest size. A coupling is the size of eQVzz/h, for the isotope's tabulated quadrupole moment Q (Stone, IAEA, INDC(NDS)-0833, 2021).", "Our tests had no ²H, and no ¹⁴N in a molecule. Where water or a CH₃, NH₃ or NH₄ group turns, a measured coupling is an average, and can be far smaller.", "The remaining notes are on the crystal's structure and ground state.", "The gap in r²SCAN is typically 20 to 30% too narrow, by our tests."], "values": {"sites": {"Cs": {"Vzz_1e21_V_per_m2": -0.78, "asymmetry": 0.0, "isotope": "133Cs", "quadrupole_coupling_size_MHz": 0.065, "highest_NQR_line_MHz": 0.014}, "N": {"Vzz_1e21_V_per_m2": -6.92, "asymmetry": 0.0, "Vzz_axis": "along ⟨111⟩", "isotope": "14N", "quadrupole_coupling_size_MHz": 3.42, "highest_NQR_line_MHz": 2.57}, "H": {"Vzz_1e21_V_per_m2": 3.19, "asymmetry": 0.13, "isotope": "2H", "quadrupole_coupling_size_MHz": 0.22, "highest_NQR_line_MHz": 0.172}, "F": {"Vzz_1e21_V_per_m2": 0.68, "asymmetry": 0.0}}}, "structure": {"cell": {"a": 10.267}, "sites": [["Cs", "12a", 0.375, 0, 0.25], ["N", "16c", 0.0968, 0.0968, 0.0968], ["H", "48e", 0.0195, 0.0591, 0.1471], ["F", "12b", 0.875, 0, 0.25]], "relaxed_in": "r²SCAN", "starting_structure": "a calculated one from the Materials Project"}, "ground_state": {"method": "r²SCAN", "program": "dft", "energy_above_hull_meV_per_atom": 0, "magnetic_order": "none"}, "notes_on_the_results": {"notes": ["Among the atoms of N, Vzz lies along 4 different directions.", "By Löwdin's projections, N's p orbital along the axis of Vzz holds 1.73 electrons, and the two across it 1.32 each on average. These counts move charge from anions to cations, so they compare only between sites with like neighbours, and to about 0.03 electron. In our tests such counts followed large changes of a gradient, but not always those of about 10%."]}, "run_times": {"this_property": ["r²SCAN single point with electric field gradients (44 atoms, 5×5×5 k-mesh): 10 s on 16 vCPUs (AMD EPYC).", "r²SCAN single point (44 atoms, 5×5×5 k-mesh): 17 s on 16 vCPUs (AMD EPYC).", "Together these used 7.2 vCPU-minutes."]}}